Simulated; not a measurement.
{"formula": "Sc5TaIr6", "space_group": "Immm", "property": "relaxed structure and formation energy", "method": {"name": "r²SCAN", "program": "our DFT code", "known_error": "On alloys and other crystals with few anions or none in our tests, it missed measured formation enthalpies by 0.05 eV per atom and volumes by 1.5% on average. Its competing phases and elements may have used any of our builds. Put on one zero, their energies agreed within 0.13 meV per atom in nine of ten, but about one magnetic run in fifty ended in another state."}, "notes": ["A learned potential took the relaxation's first steps, and DFT finished it. No distortion of lower symmetry was looked for, except any that an order of spins or orbitals brings, so the crystal may be unstable against one.", "The values with spin–orbit coupling rest on a further run, with no atom moved. All the others leave it out. In our tests on six compounds, our DFT code and VASP differed by 0.01 eV per atom on average in the coupling's effect on the formation energy.", "The hull is built from a list of measured and predicted phases of these elements, in the same method. Most of those were relaxed by a learned potential and then loosely by DFT, which in a few left the potential's cell as it was.", "In our tests the cohesive energies of 22 transition metals missed by 0.4 eV per atom on average, and a compound carries its elements' errors in proportion.", "The states at the Fermi level are averaged over about 0.1 eV.", "A label such as Sc1 counts that element's sites, in the structure's order.", "The formation energy is relative to hcp Sc (ferromagnetic in r²SCAN, unlike the real metal; the moments lower that metal by about 40 meV per Sc atom), bcc Ta and fcc Ir.", "Our list of phases has no other structure of this formula, so none was compared."], "values": {"formation_energy_eV_per_atom": -1.016, "energy_above_hull_meV_per_atom": 28, "cohesive_energy_eV_per_atom": 6.92, "band_gap_eV": 0.0, "states_at_fermi_level_per_eV_per_atom": 0.29, "unenhanced_sommerfeld_coefficient_mJ_per_K2_per_mol_of_atoms": 0.69, "density_g_per_cm3": 13.0, "volume_Å3_per_atom": 16.6, "magnetic_order": "none", "formation_energy_with_spin_orbit_eV_per_atom": -1.002, "band_gap_with_spin_orbit_eV": 0.0, "states_at_fermi_level_with_spin_orbit_per_eV_per_atom": 0.29, "dimensions_of_bonding": 3, "is_polar": false, "nearest_neighbours_Å": {"Ta–Ir": 2.71, "Sc–Ir": 2.76}, "neighbours": {"Sc1": "8 Ir (4 at 2.79 and 4 at 2.87 Å), 4 Sc at 3.08 Å and 2 Ta at 3.43 Å", "Sc2": "8 Ir (4 at 2.76, 2 at 2.77 and 2 at 2.80 Å), 4 Sc (2 at 3.10 and 2 at 3.43 Å) and 2 Ta at 3.16 Å", "Sc3": "8 Ir at 2.83 Å and 6 Sc (2 at 3.08, 2 at 3.10 and 2 at 3.43 Å)", "Ta": "8 Ir (4 at 2.71 and 4 at 2.72 Å) and 6 Sc (4 at 3.16 and 2 at 3.43 Å)", "Ir1": "2 Ta at 2.72 Å, 6 Sc (2 at 2.77, 2 at 2.83 and 2 at 2.87 Å) and 5 Ir (4 at 3.08 and 1 at 3.17 Å)", "Ir2": "1 Ta at 2.71 Å, 7 Sc at 2.76 to 2.83 Å and 4 Ir (2 at 3.08 and 2 at 3.18 Å)"}, "lowest_mixture_of_other_formulas": [{"formula": "ScIr", "space_group": "Pm-3m", "share_of_atoms": 0.833, "formation_energy_eV_per_atom": -1.122, "structure_is_from": "the Materials Project"}, {"formula": "TaIr", "space_group": "Cmcm", "share_of_atoms": 0.167, "formation_energy_eV_per_atom": -0.652, "structure_is_by_analogy": true}], "energy_above_that_mixture_meV_per_atom": 28}, "structure": {"cell": {"a": 4.41, "b": 6.851, "c": 13.183}, "sites": [["Sc", "2a", 0, 0, 0], ["Sc", "4i", 0, 0, 0.3279], ["Sc", "4j", 0.5, 0, 0.1629], ["Ta", "2d", 0.5, 0, 0.5], ["Ir", "4h", 0, 0.2315, 0.5], ["Ir", "8l", 0, 0.2587, 0.1631]], "relaxed_in": "r²SCAN", "before_relaxation": {"source": "a calculated one from the Alexandria database", "space_group": "Immm", "cell": {"a": 4.465, "b": 6.775, "c": 13.367}, "sites": [["Sc", "2a", 0, 0, 0], ["Sc", "4i", 0, 0, 0.3292], ["Sc", "4j", 0.5, 0, 0.1641], ["Ta", "2d", 0.5, 0, 0.5], ["Ir", "4h", 0, 0.2343, 0.5], ["Ir", "8l", 0, 0.2569, 0.163]]}}, "notes_on_the_results": {"notes": ["The TaIr in the mixture lies 11 meV per atom below a measured form, which is in space group Pmma (COD 1523600).", "The relaxed crystal is itself among the listed phases, one from Alexandria.", "No lower state came from starting with parallel spins."]}, "run_times": {"relaxation_and_ground_state": ["The learned potential PET-MAD, first guess at the structure, which DFT may not use (12 atoms): 10 s on 4 vCPUs (Intel Xeon).", "Our DFT code, r²SCAN single point, 4 runs (12 atoms): from 12 s (160 k-points, light settings) to 28 s (160 k-points, spin-polarised, light settings) on 4 vCPUs (AMD EPYC), summing to 87 s.", "Our DFT code, r²SCAN single point (12 atoms, 480 k-points): 12 s on 16 vCPUs (AMD EPYC).", "Our DFT code, r²SCAN relaxation, 2 runs (12 atoms): 12 s (192 k-points, 5 steps) and 16 s (480 k-points, 4 steps) on 16 vCPUs (AMD EPYC).", "Our DFT code, r²SCAN single point with band energies (12 atoms, 243 k-points, bands at 193 k-points): 18 s on 16 vCPUs (AMD EPYC).", "Our DFT code, r²SCAN single point with density of states (12 atoms, 135 k-points, 1,080-point k-mesh for the density of states): 15 s on 16 vCPUs (AMD EPYC).", "Our DFT code, r²SCAN+SOC single point with density of states (12 atoms, 135 k-points, 1,080-point k-mesh for the density of states): 42 s on 16 vCPUs (AMD EPYC).", "Together these used 37 vCPU-minutes."]}}